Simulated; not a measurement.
{"formula": "CsLiTlSb", "space_group": "R3m", "property": "band gap", "method": {"name": "HSE06, without phonons or spin–orbit coupling, but for the values that name the coupling", "program": "dft", "known_error": "In our tests on 56 compounds of Tl, Pb or Bi, HSE06 without spin–orbit coupling missed the measured gap by 0.5 eV on average, and was usually too wide."}, "notes": ["HSE06's band edges were sought on its k-mesh, at points where the ground state's bands lie at or near their edges, and where its own levels pointed to a narrower gap. So a place that symmetry doesn't fix is usually taken from those bands, and is only rough.", "The change that spin–orbit coupling makes to the gap is from HSE06 made self-consistent with it.", "In our tests on 16 gaps under 4 eV, HSE06 with the coupling was 0.2 eV narrower than measured on average, and it can be 1 eV narrower in an ionic crystal.", "Coordinates of k are in the reciprocal axes of the conventional cell."], "structure": {"cell": {"a": 4.787, "c": 21.315}, "sites": [["Cs", "3a", 0, 0, 0], ["Li", "3a", 0, 0, 0.1969], ["Tl", "3a", 0, 0, 0.79], ["Sb", "3a", 0, 0, 0.5346]], "relaxed_in": "r²SCAN+rVV10", "starting_structure": "a calculated one from the Alexandria database"}, "values": {"band_gap_eV": 0.87, "gap_type": "indirect", "valence_top_at": "near k = (0.04, 0.07, 1.5)", "conduction_bottom_at": "near k = (0, 0.27, 0.4)", "least_direct_gap_eV": 1.2, "least_direct_gap_at": "near k = (0, 0.04, 1.49)", "band_gap_with_spin_orbit_eV": 0.56, "least_direct_gap_with_spin_orbit_eV": 0.85}, "ground_state": {"method": "r²SCAN+rVV10", "program": "dft", "energy_above_hull_meV_per_atom": 15, "band_gap_eV": 0.72, "band_gap_with_spin_orbit_eV": 0.45, "magnetic_order": "none"}, "run_times": {"this_property": ["HSE06 single point with band energies, 2 runs (4 atoms): 10 s (36 k-points, bands at 4 k-points) and 24 s (108 k-points, bands at 6 k-points) on 16 vCPUs (Intel Xeon).", "HSE06+SOC single point with band energies (4 atoms, 36 k-points, bands at 4 k-points): 66 s on 16 vCPUs (Intel Xeon).", "Together these used 27 vCPU-minutes."]}}